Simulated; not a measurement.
{"formula": "Na2CaPd2O6", "space_group": "C2/m", "property": "spin–orbit splittings at the band edges", "method": {"name": "r²SCAN with spin–orbit coupling", "program": "dft", "known_error": "In our tests on 11 semiconductors with no atom heavier than tellurium, r²SCAN's split-off energies were typically 5% under the measured ones (in Carrier and Wei, arXiv:cond-mat/0403409), while its gaps are usually too narrow, and its spin splittings have had only one test against measurement (Sakano et al., arXiv:1205.3005)."}, "notes": ["The bands, and so the gap, were made self-consistent with spin–orbit coupling, with no atom moved.", "The crystal has an inversion, which with time reversal keeps every level twofold, so no band's spins are split.", "Coordinates of k are in the reciprocal axes of the conventional cell.", "The remaining notes are on the crystal's structure and ground state.", "In our tests on compounds of Rh, Ir, Pd, Pt or Au with oxygen or a halogen, the gap in r²SCAN was typically 30 to 50% narrower than HSE06's, which may itself be too wide."], "values": {"r²SCAN_gap_without_the_coupling_eV": 1.31, "r²SCAN_gap_with_the_coupling_eV": 1.31, "valence_top_at": "zone-boundary point k = (0, 1, 0)", "conduction_bottom_at": "near k = (0.73, 0, −0.35)", "valence_spin_splitting_meV": 0, "valence_spin_splitting_coefficient_α_eV_Å": 0, "conduction_spin_splitting_meV": 0, "conduction_spin_splitting_coefficient_α_eV_Å": 0}, "structure": {"cell": {"a": 5.306, "b": 9.489, "c": 5.808, "beta": 108.82}, "sites": [["Na", "4g", 0, 0.1638, 0], ["Ca", "2c", 0, 0, 0.5], ["Pd", "4h", 0, 0.3353, 0.5], ["O", "4i", 0.2933, 0, 0.2944], ["O", "8j", 0.2467, 0.1862, 0.7003]], "relaxed_in": "r²SCAN", "starting_structure": "a calculated one from the Alexandria database"}, "ground_state": {"method": "r²SCAN", "program": "dft", "energy_above_hull_meV_per_atom": 44, "magnetic_order": "none"}, "notes_on_the_results": {"notes": ["Without the coupling, neither edge is a threefold level that lies clear of the other bands, so no split-off energy is given."]}, "run_times": {"this_property": ["r²SCAN+SOC single point with band energies (11 atoms, 80 k-points, with a search for the band edges over many further k-points): 17 s on 16 vCPUs (Intel Xeon)."]}}